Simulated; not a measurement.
{"formula": "MgHf2Au6", "space_group": "C2/m", "property": "orbital make-up of the electronic states", "method": {"name": "r²SCAN, with Löwdin's projections of the states", "program": "our DFT code", "known_error": "In our tests on 61 crystals, our DFT code and VASP agreed within 0.05 eV on a centre and 1 point on a share nine times in ten, but another choice of orbitals often changes a share by 10 to 60% of itself, and typically moves a centre by 0.1 eV, or by 0.3 for an early metal's d and 0.7 for a metal's p."}, "notes": ["Our DFT code projects the states on free atoms' orbitals, made orthogonal by Löwdin's method, and our own script averages over energy, so counts and shares are approximate.", "A shell's centre is the mean energy of the middle 80% of its filled states, over all its element's atoms, and its marks are the means around their 10% and 90% points. Its count includes its share of the bonds, so a formally empty shell has one too.", "Energies are from the Fermi level, and states are counted down to −12 eV, or −17 for Hf 5d. A shell may have gaps between its marks, so its centre is a mean and needn't be a level. Weight in a distant band can pull a mark far out, and the centre too.", "Densities of states are of both spins, and are converged to about 5%, except beside narrow peaks and in dips. Those at the Fermi level are averaged over about 0.1 eV, so beside a steep edge they take in its tail.", "The rest of the states lies in shells that aren't named, such as most elements' outer s, or in no orbital, as between the atoms. Most metals' empty p shells aren't projected on, so their neighbours' counts and shares take in part of that weight.", "These states are calculated without spin–orbit coupling, which would split Au 5d and Hf 5d."], "values": {"filled_shells": {"Hf 5d": {"electrons_per_atom": 3.2, "centre_eV": -3.1, "lower_mark_eV": -6.7, "upper_mark_eV": -0.4}, "Au 5d": {"electrons_per_atom": 9.6, "centre_eV": -5.14, "lower_mark_eV": -6.6, "upper_mark_eV": -3.5}}, "states_at_the_fermi_level_per_eV_per_atom": 0.31, "mean_states_per_eV_per_atom_in_ranges_from_the_fermi_level": {"−1.5 to 0 eV": 0.38, "−0.3 to 0 eV": 0.33, "0 to 0.3 eV": 0.29, "0 to 1.5 eV": 0.34}, "shares_at_the_fermi_level_percent": {"Hf 5d": 52, "Au 5d": 11, "the rest": 37}, "states_at_the_fermi_level_per_eV_per_atom_of_its_element": {"Hf 5d": 0.72, "Au 5d": 0.051}}, "structure": {"cell": {"a": 4.962, "b": 15.212, "c": 4.981, "beta": 119.37}, "sites": [["Mg", "2a", 0, 0, 0], ["Hf", "4h", 0, 0.163, 0.5], ["Au", "4i", 0.3282, 0, 0.6703], ["Au", "8j", 0.1672, 0.3332, 0.8312]], "relaxed_in": "r²SCAN", "starting_structure": "a calculated one from the Alexandria database"}, "ground_state": {"method": "r²SCAN", "program": "our DFT code", "energy_above_hull_meV_per_atom": 16, "magnetic_order": "none"}, "notes_on_the_results": {"notes": ["Within 1.5 eV of the Fermi level the density of states, per eV and atom and averaged over about 0.1 eV, is highest (0.53) at the upper end of that range. Within 1.5 eV of the Fermi level it is lowest (0.22) at +0.45 eV."]}, "run_times": {"this_property": ["Our DFT code, r²SCAN single point with density of states (9 atoms, 648 k-points, 3,840-point k-mesh for the density of states): 79 s on 16 vCPUs (AMD EPYC)."]}}